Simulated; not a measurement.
{"formula": "Sr4RuNbO8", "space_group": "Cmmm", "property": "relaxed structure and formation energy", "method": {"name": "r²SCAN", "program": "dft", "known_error": "On oxides and halides in our tests, it missed measured formation enthalpies by 0.07 eV per atom and volumes by 1% on average. Its competing phases and elements may have used any of our builds. Put on one zero, their energies agreed within 0.13 meV per atom in nine of ten, but about one magnetic run in fifty ended in another state."}, "notes": ["A learned potential took the relaxation's first steps, and DFT finished it. No distortion of lower symmetry was looked for, except any that an order of spins or orbitals brings, so the crystal may be unstable against one.", "The hull is built from a list of measured and predicted phases of these elements, in the same method. Most of those were relaxed by a learned potential and then loosely by DFT, which in a few left the potential's cell as it was.", "In our tests the cohesive energies of 22 transition metals missed by 0.4 eV per atom on average, and a compound carries its elements' errors in proportion.", "A label such as Sr1 counts that element's sites, in the structure's order.", "The formation energy is relative to fcc Sr (ferromagnetic in r²SCAN, unlike the real metal; the moments lower that metal by about 8 meV per Sr atom), hcp Ru, bcc Nb and O₂ molecules.", "Our list of phases has no other structure of this formula, so none was compared.", "Its gap is called direct or indirect in the zone of the magnetic cell, which is twice as large as the crystal's primitive cell and folds its bands.", "The calculation leaves out spin–orbit coupling, which is strong on Ru, and can change or remove the moments, and with them the order and any gap.", "r²SCAN can choose the wrong magnetic order, or give one to a crystal that really has none."], "caution": "Some of these results are doubtful; see the notes after them.", "structure": {"cell": {"a": 5.64, "b": 12.631, "c": 5.565}, "sites": [["Sr", "4i", 0, 0.3532, 0], ["Sr", "4j", 0, 0.1437, 0.5], ["Ru", "2a", 0, 0, 0], ["Nb", "2c", 0.5, 0, 0.5], ["O", "4i", 0, 0.163, 0], ["O", "4j", 0, 0.3387, 0.5], ["O", "8o", 0.2545, 0, 0.2529]], "relaxed_in": "r²SCAN", "before_relaxation": {"source": "a calculated one, made by putting other elements into a structure from the Materials Project or the Crystallography Open Database and relaxing it with the learned potential PET-OMat", "space_group": "Cmmm", "cell": {"a": 5.635, "b": 12.791, "c": 5.632}, "sites": [["Sr", "4i", 0, 0.3521, 0], ["Sr", "4j", 0, 0.1455, 0.5], ["Ru", "2a", 0, 0, 0], ["Nb", "2c", 0.5, 0, 0.5], ["O", "4i", 0, 0.1631, 0], ["O", "4j", 0, 0.3375, 0.5], ["O", "8o", 0.2506, 0, 0.2511]]}}, "values": {"formation_energy_eV_per_atom": -2.79, "energy_above_hull_meV_per_atom": 13, "cohesive_energy_eV_per_atom": 5.84, "band_gap_eV": 0.14, "gap_is_direct": false, "least_direct_gap_eV": 0.2, "density_g_per_cm3": 5.63, "volume_Å3_per_atom": 14.16, "magnetic_order": "antiferromagnetic", "kind_of_order_is_decided_in_this_method": true, "net_moment_μB_per_formula_unit": 0.0, "dimensions_of_bonding": 3, "is_polar": false, "nearest_neighbours_Å": {"Nb–O": 1.95, "Ru–O": 2.01, "Sr–O": 2.4}, "neighbours": {"Sr1": "9 O (1 at 2.40 and 8 at 2.71 to 2.83 Å)", "Sr2": "9 O at 2.46 to 2.83 Å", "Ru": "6 O (4 at 2.01 and 2 at 2.06 Å) [RuO₆ octahedron]", "Nb": "6 O (4 at 1.95 and 2 at 2.04 Å) [NbO₆ octahedron]", "O1": "1 Ru at 2.06 Å and 5 Sr (1 at 2.40, 2 at 2.79 and 2 at 2.83 Å)", "O2": "1 Nb at 2.04 Å and 5 Sr (1 at 2.46, 2 at 2.79 and 2 at 2.83 Å)", "O3": "1 Nb at 1.95 Å, 1 Ru at 2.01 Å (Nb–O–Ru 180°) and 4 Sr (2 at 2.69 and 2 at 2.71 Å)"}, "shortest_distances_of_other_pairs_Å": {"Sr–Ru": 3.32, "Sr–Nb": 3.34, "Sr–Sr": 3.63, "Ru–Nb": 3.96}, "lowest_mixture_of_other_formulas": [{"formula": "Sr2RuO4", "space_group": "Cmce", "share_of_atoms": 0.375, "formation_energy_eV_per_atom": -2.356, "structure_is_by_analogy": true}, {"formula": "Sr6Nb2O11", "space_group": "P1", "share_of_atoms": 0.339, "formation_energy_eV_per_atom": -3.145, "structure_is_from": "Alexandria"}, {"formula": "Sr4Nb2O9", "space_group": "P6_3/m", "share_of_atoms": 0.268, "formation_energy_eV_per_atom": -3.182, "structure_is_from": "the Materials Project"}, {"formula": "Ru", "share_of_atoms": 0.018}], "energy_above_that_mixture_meV_per_atom": 13}, "notes_on_the_results": {"notes": ["Through its 9 O, Sr1 shares faces with 5 Sr, 2 Ru and 2 Nb, edges with 4 Sr, and corners with 8 Sr and 1 Ru. Through its 9 O, Sr2 shares faces with 5 Sr, 2 Ru and 2 Nb, edges with 4 Sr, and corners with 8 Sr and 1 Nb. Through its 6 O, Ru shares faces with 8 Sr, and corners with 2 Sr and 4 Nb. Through its 6 O, Nb shares faces with 8 Sr, and corners with 2 Sr and 4 Ru.", "Without a U, the gap in r²SCAN of a compound with moments on an open d shell can be several times too narrow."]}, "run_times": {"relaxation_and_ground_state": ["The learned potential PET-MAD, first guess at the structure, which DFT may not use (14 atoms): 11 s on 4 vCPUs (Intel Xeon).", "r²SCAN single point, 8 runs (14 atoms): from 12 s (90 k-points, light settings) to 21 s (128 k-points, spin-polarised, light settings) on 4 vCPUs (AMD EPYC), summing to 2.2 min.", "r²SCAN single point, 8 runs (spin-polarised): from 11 s (28 atoms, 48 k-points, light settings) to 36 s (28 atoms, 252 k-points) on 16 vCPUs (AMD EPYC), summing to 2.5 min.", "r²SCAN relaxation (14 atoms, 200 k-points, spin-polarised, 6 steps): 19 s on 16 vCPUs (AMD EPYC).", "r²SCAN single point with band energies, 2 runs (28 atoms, 252 k-points, spin-polarised): 46 s (bands at 26 k-points) and 61 s (bands at 96 k-points) on 16 vCPUs (AMD EPYC).", "Together these used 84 vCPU-minutes."]}}